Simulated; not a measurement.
{"formula": "Ba2ZnSbP", "space_group": "P2_1/m", "property": "band gap's change with temperature", "method": {"name": "the non-adiabatic theory of Allen, Heine and Cardona, with r²SCAN's electrons and harmonic phonons from displaced atoms in a supercell, and a learned potential's thermal expansion", "program": "VASP 6.6.1, with our DFT code for the Born charges, the electronic permittivity and the expansion's effect on the gap; UPET 0.3.1 for the learned potentials; phonopy 4.13.0 to test the phonons; and our own scripts for the force constants, the longest polar waves, Fröhlich's estimate and the expansion", "known_error": "In our tests on tetrahedral group IV, III–V and II–VI semiconductors, 12 slopes near 300 K were typically 12% off measurement, mostly too gentle, and 15 zero-point shifts 40% off (most against the values in Miglio et al., arXiv:2011.12765), mostly too large in size, but other crystals may err far more: in LiH the method missed nearly all of the gap's measured fall from 0 to 300 K."}, "notes": ["Each shift, and each change of the cell, is from the static crystal, whose atoms are at rest. A band edge's shift is positive upward in energy. The edges' wave vectors are the ground state's, and a real or warm crystal may order its valleys otherwise. Excitons, spin–orbit coupling and the phonons' anharmonicity are left out.", "The thermal expansion is by the quasi-harmonic approximation to first order, in the learned potential PET-OMAD, on a structure that the potential relaxed and DFT didn't. Its strains are put on the cell that is given, and DFT gives their effect on the gap.", "Such potentials' expansions are typically 10 to 20% off measurement, and sometimes far more, and they often err on which axis expands more.", "The phonons were calculated in one supercell, of 80 atoms and with one wave vector for its electrons, and interpolated to a mesh of 12×18×8, with a correction for longer polar waves.", "A broadening of the levels by 20 meV leaves the polar phonons' part of the slope unsure by about 20%, and usually too steep.", "With Sb, spin–orbit coupling can change an edge and its shift.", "The vibrations are calculated without rVV10, in the cell that was relaxed with it.", "Fröhlich's binding, αħω, is what the field of the polar phonons alone would give a carrier at its band edge, and is only for comparison. Its mass is the square of the mean of √m over directions and over the edge's bands, a polar phonon's energy from the edge.", "A band edge's k is in the reciprocal vectors of the cell that is given.", "The gap at 300 K is the ground state's gap without spin–orbit coupling plus the shift, so it has that gap's error.", "The remaining notes are on the crystal's structure and ground state.", "Without spin–orbit coupling, a narrow gap in r²SCAN+rVV10 of a compound of Sb, Te, Hg or Tl can be too wide as well as too narrow."], "caution": "Some of these results are doubtful; see the notes after them.", "values": {"slope_at_300_K_meV_per_K": -0.05, "zero_point_shift_meV": -39, "shift_at_300_K_meV": -44, "change_from_0_to_300_K_meV": -5, "band_gap_at_300_K_in_r²SCAN+rVV10_eV": 0.58, "by_vibrations_at_a_fixed_lattice": {"slope_at_300_K_meV_per_K": -0.2, "zero_point_shift_meV": -53, "shift_at_300_K_meV": -97}, "by_thermal_expansion": {"slope_at_300_K_meV_per_K": 0.16, "zero_point_shift_meV": 15, "shift_at_300_K_meV": 53}, "valence_edge_at_a_fixed_lattice": {"at": "Γ", "slope_at_300_K_meV_per_K": 0.05, "zero_point_shift_meV": 21, "shift_at_300_K_meV": 31}, "conduction_edge_at_a_fixed_lattice": {"at": "a point near k = (0.3, 0.46, −0.18)", "slope_at_300_K_meV_per_K": -0.15, "zero_point_shift_meV": -33, "shift_at_300_K_meV": -66}, "frohlich_coupling": {"hole": 0.87, "electron": 1.1}, "frohlich_binding_meV": {"hole": 17, "electron": 22}, "frohlich_mass_m_e": {"hole": 0.33, "electron": 0.61}, "mean_electronic_permittivity": 9.3, "mean_static_permittivity": 17.8, "mean_polar_phonon_meV": 20, "mean_phonon_meV": 15, "rms_displacement_along_one_axis_pm": {"P": {"0 K": 5.5, "300 K": 11.3}, "Zn": {"0 K": 5.0, "300 K": 12.0}, "Sb": {"0 K": 4.2, "300 K": 11.3}, "Ba": {"0 K": 4.3, "300 K": 11.9}}, "volume_change_in_a_learned_potential_percent": {"0 K": 0.34, "300 K": 1.46}, "axes_change_at_300_K_in_a_learned_potential_percent": {"a": 0.26, "b": 0.95, "c": 0.37}}, "structure": {"cell": {"a": 7.73, "b": 4.583, "c": 9.902, "beta": 106.8}, "sites": [["Ba", "2e", 0.1944, 0.25, 0.396], ["Ba", "2e", 0.2333, 0.25, 0.9665], ["Zn", "2e", 0.5196, 0.25, 0.7391], ["Sb", "2e", 0.6732, 0.25, 0.3034], ["P", "2e", 0.8245, 0.25, 0.8259]], "relaxed_in": "r²SCAN+rVV10", "starting_structure": "a calculated one from the Alexandria database"}, "ground_state": {"method": "r²SCAN+rVV10", "program": "our DFT code", "energy_above_hull_meV_per_atom": 8, "band_gap_eV": 0.63, "band_gap_with_spin_orbit_eV": 0.6, "magnetic_order": "none"}, "notes_on_the_results": {"notes": ["A second learned potential, PET-MAD, gives its own expansion, likewise of a structure that it relaxed, which moves the gap by +8 meV at 0 K and +23 meV at 300 K, with a slope of +0.069 meV/K.", "Halving that mesh moves the shifts at 0 and 300 K by 14 and 5 meV, and the slope by 0.04 meV/K.", "Another valley lies close to the conduction edge, and may shift differently.", "The conduction edge's shift was taken 0.05 Å⁻¹ from it, at the nearest point that the sums' meshes hold, which makes it less sure.", "In VASP's runs for the vibrations, the gap between the wave vectors of the ground state's edges is 0.66 eV before any shift."]}, "run_times": {"this_property": ["Our DFT code, r²SCAN single point (10 atoms, 120 k-points): 22 s on 4 vCPUs (AMD EPYC).", "Our DFT code, r²SCAN DFPT permittivity and Born charges with their ground state (10 atoms, 120 k-points, further k-points of its own for the field's response): 97 s on 16 vCPUs (AMD EPYC).", "The learned potential PET-OMAD, relaxation, and quasi-harmonic phonons in supercells (10-atom unit cell): 70 s on 4 vCPUs (AMD EPYC).", "Our DFT code, r²SCAN+rVV10 single point, 7 runs (10 atoms, 120 k-points): 6 to 12 s each on 16 vCPUs (Intel Xeon), summing to 62 s.", "Our DFT code, r²SCAN+rVV10 single point with band energies, 7 runs (10 atoms, 72 k-points): from 10 s (bands at 58 k-points) to 23 s (bands at 55 k-points) on 16 vCPUs (Intel Xeon), summing to 97 s.", "Our DFT code, r²SCAN+rVV10 single point with band energies, 2 runs (10 atoms, 72 k-points, bands at 5 k-points): 22 to 24 s each on 4 vCPUs (Intel Xeon).", "The learned potential PET-MAD, relaxation, and quasi-harmonic phonons in supercells (10-atom unit cell): 2.4 min on 4 vCPUs (AMD EPYC)."]}}